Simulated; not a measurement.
{"formula": "TlInTe2", "space_group": "I4/mcm", "property": "an insulator's band gap by Slater's half-occupation idea, a semilocal stand-in for GW", "method": {"name": "the DFT-1/2 method, starting from the crystal as relaxed in r²SCAN+rVV10", "program": "VASP 6.6.1; Quantum ESPRESSO 7.5 for the free atoms' tabulated potentials", "run_in": "PBEsol-1/2", "in_general": "Ferreira, Marques and Teles's method (2008) adds to PBEsol the change in an atom's potential on losing half an electron, cut off to give the widest gap. It is self-consistent, without spin–orbit coupling. Against Tran and Blaha's measured gaps (2017), ours average 0.3 eV too wide for 32 semiconductors (at worst 1.0), and too narrow for five wide-gap oxides (0.5), seven wide-gap halides (1.0), and copper(I) oxide and halides (0.9). Quantum ESPRESSO's atomic code gives that change in the potential, and VASP the levels. Our own scripts trim the change, add it to the PAW data, choose the shells and radii, and find the band edges.", "caveats": ["Its base functional and its rule for d shells were kept here partly because the alternatives overshot measured gaps further, and this crystal may have been among those compared."]}, "structure": {"cell": {"a": 8.525, "c": 7.22}, "sites": [["Tl", "4a", 0, 0, 0.25], ["In", "4b", 0, 0.5, 0.25], ["Te", "8h", 0.1803, 0.6803, 0]], "relaxed_in": "r²SCAN+rVV10", "starting_structure": "a measured one from the Crystallography Open Database"}, "values": {"band_gap_in_PBEsol-1/2_in_eV": 1.36, "excess_of_the_least_direct_gap_over_the_band_gap_in_PBEsol-1/2_in_eV": 0.25}, "notes_on_the_results": {"notes": ["Band gap in PBEsol-1/2, by VASP, on the structure that r²SCAN+rVV10 gave: 1.36 eV, indirect, from the zone-boundary point k = (1, 0, 0) to a point near k = (0.5, 0.5, 0.25). The least direct gap is 1.61 eV, at a point near k = (1, 0, 0.1). Here k is in the reciprocal axes of the conventional cell.", "In plain PBEsol, the valence top's projection on the atoms' orbitals is 59% Te p and 39% Tl s. Half an electron was taken from each of Te 5p and Tl 6s.", "The radii were scanned on a coarser k-mesh, where plain PBEsol gives a gap of 0.36 eV. With Te 5p's potential cut off at 1.71, 2.01 and 2.35 Å, the gap is 1.22, 1.35 and 1.26 eV, against 0.68 without it, so 2.04 Å was taken, at the peak of a curve through those. With Tl 6s's potential cut off at 1.42, 1.66 and 1.94 Å, the gap is 1.29, 1.36 and 1.26 eV, against 0.91 without it, so 1.63 Å was taken, at the peak of a curve through those.", "With the correction, the projection is 64% Te p and 34% Tl s at the valence top, and 52% In s and 26% Te p at the conduction bottom. Only 58% of the bottom projects on the atoms' orbitals, so much of it lies outside their spheres, which those shares don't show.", "Band gap in r²SCAN+rVV10 itself, by our DFT code in the ground state: 0.71 eV, indirect, from the zone-boundary point k = (1, 0, 0) to a point near k = (0.5, 0.5, 0.26)."]}, "run_times": {"this_calculation": ["VASP, PBEsol-1/2 ground state and band-edge search, with the coarser runs that choose the correction (8 atoms, 4×4×4 k-mesh): 7.2 min on 16 vCPUs (AMD EPYC)."]}}